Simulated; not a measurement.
{"formula": "Mn5ZnGa2", "space_group": "I4/mmm", "property": "relaxed structure and formation energy", "method": {"name": "r²SCAN", "program": "dft", "known_error": "On magnetic metals in our tests, it missed measured formation enthalpies by 0.08 eV per atom and volumes by 2% on average. Its competing phases and elements may have used any of our builds. Put on one zero, their energies agreed within 0.13 meV per atom in nine of ten, but about one magnetic run in fifty ended in another state."}, "notes": ["A learned potential took the relaxation's first steps, and DFT finished it. No distortion of lower symmetry was looked for, except any that an order of spins or orbitals brings, so the crystal may be unstable against one.", "In our tests the cohesive energies of 22 transition metals missed by 0.4 eV per atom on average, and a compound carries its elements' errors in proportion.", "The states at the Fermi level are averaged over about 0.1 eV.", "A label such as Mn1 counts that element's sites, in the structure's order.", "The formation energy is relative to antiferromagnetic δ-Mn (lower in r²SCAN than its usual form), hcp Zn and α-Ga.", "Our list of phases has no other structure of this formula, so none was compared.", "r²SCAN can give a metal moments that are too large, or that the real one lacks, and can choose the wrong order.", "r²SCAN's large moments on Mn made several metals' volumes over 5% too large in our tests."], "structure": {"cell": {"a": 3.919, "c": 14.442}, "sites": [["Mn", "2a", 0, 0, 0], ["Mn", "8g", 0, 0.5, 0.1256], ["Zn", "2b", 0, 0, 0.5], ["Ga", "4e", 0, 0, 0.2502]], "relaxed_in": "r²SCAN", "before_relaxation": {"source": "a calculated one from the Alexandria database", "space_group": "I4/mmm", "cell": {"a": 3.824, "c": 14.24}, "sites": [["Mn", "2a", 0, 0, 0], ["Mn", "8g", 0, 0.5, 0.1233], ["Zn", "2b", 0, 0, 0.5], ["Ga", "4e", 0, 0, 0.25]]}}, "values": {"formation_energy_eV_per_atom": -0.135, "energy_above_hull_meV_per_atom": 45, "cohesive_energy_eV_per_atom": 3.05, "band_gap_eV": 0.0, "states_at_fermi_level_per_eV_per_atom": 0.5, "unenhanced_sommerfeld_coefficient_mJ_per_K2_per_mol_of_atoms": 1.17, "density_g_per_cm3": 7.18, "volume_Å3_per_atom": 13.87, "magnetic_order": "antiferromagnetic", "kind_of_order_is_decided_in_this_method": true, "net_moment_μB_per_formula_unit": 0.0, "dimensions_of_bonding": 3, "is_polar": false, "nearest_neighbours_Å": {"Mn–Ga": 2.66, "Mn–Mn": 2.67, "Mn–Zn": 2.67}, "neighbours": {"Mn1": "8 Mn at 2.67 Å and 4 Zn at 2.77 Å [cuboctahedron]", "Mn2": "4 Ga at 2.66 Å, 6 Mn (2 at 2.67 and 4 at 2.77 Å) and 2 Zn at 2.67 Å [cuboctahedron]", "Zn": "12 Mn (8 at 2.67 and 4 at 2.77 Å) [cuboctahedron]", "Ga": "8 Mn at 2.66 Å and 4 Ga at 2.77 Å [cuboctahedron]"}, "shortest_distances_of_other_pairs_Å": {"Zn–Ga": 3.61, "Zn–Zn": 3.92}, "lowest_mixture_of_other_formulas": [{"formula": "Mn3Ga", "space_group": "I4/mmm", "share_of_atoms": 0.5, "formation_energy_eV_per_atom": -0.172, "structure_is_from": "the Materials Project"}, {"formula": "Mn2ZnGa", "space_group": "P4/mmm", "share_of_atoms": 0.5, "formation_energy_eV_per_atom": -0.187, "structure_is_from": "Alexandria"}], "energy_above_that_mixture_meV_per_atom": 45}, "notes_on_the_results": {"notes": ["The hull is built from a list of measured and predicted phases of these elements, in the same method. Most of those were relaxed by a learned potential and then loosely by DFT, which in a few left the potential's cell as it was. Where a further search of such a phase's structure and magnetic order ended lower and lowers the hull, that result counts."]}, "run_times": {"relaxation_and_ground_state": ["The learned potential PET-OMat, first guess at the structure, which DFT may not use (8 atoms): 7 s on 4 vCPUs (AMD EPYC).", "r²SCAN single point, 20 runs (spin-polarised): from 9 s (8 atoms, 100 k-points) to 29 s (8 atoms, 800 k-points) on 4 vCPUs (AMD EPYC), summing to 5.6 min.", "r²SCAN single point, 5 runs (16 atoms, spin-polarised): from 7 s (200 k-points, light settings) to 16 s (392 k-points) on 16 vCPUs (AMD EPYC), summing to 52 s.", "r²SCAN relaxation, 3 runs (spin-polarised): from 12 s (8 atoms, 400 k-points, 2 steps) to 17 s (8 atoms, 400 k-points, 9 steps) on 16 vCPUs (AMD EPYC), summing to 45 s.", "r²SCAN single point with band energies (16 atoms, 392 k-points, bands at 123 k-points, spin-polarised): 22 s on 16 vCPUs (AMD EPYC).", "Together these used 55 vCPU-minutes."]}}